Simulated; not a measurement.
{"formula": "EuRh(PO4)2", "space_group": "C2/m", "property": "Mössbauer parameters", "of": {"nucleus": "151Eu"}, "method": {"name": "r²SCAN", "program": "dft", "known_error": "In our tests its isomer shifts missed 26 measured ones by 1.3 mm/s on average, of a range of 14."}, "notes": ["The parameters are for atoms at rest. Velocities are for the γ ray of 21.54 keV. The coupling is eQVzz, for the ground level's tabulated quadrupole moment Q of +903 mb (Stone, IAEA, INDC(NDS)-0833, 2021).", "The isomer shift is against EuF₃, from the density at the nucleus by a straight line that is fitted to the measured shifts of 26 sites. It spreads the shifts of Eu(II) about half as widely again as they are measured. For Eu(III) it has held only in oxides and a fluoride. Beside Cl and Br, r²SCAN left that ion partly divalent, and its shift 4 mm/s too low. We haven't compared this nucleus's calculated couplings with measured ones.", "Spin–orbit coupling is left out, which can move the gradients at and beside Eu. In our tests it moved some heavy elements' by next to nothing, and Bi's in Bi₂Se₃ by over half.", "The gradients are those of the magnetic state, whose order, uneven filling of the orbitals or slight distortion can give a site a gradient or an asymmetry that the structure's symmetry forbids.", "In a metal, Eu that is really trivalent or of intermediate valence can come out too nearly divalent, with a shift that is several mm/s too low.", "The remaining notes are on the crystal's structure and ground state.", "r²SCAN can make the volume of a compound of divalent Eu 5% too small. It also binds trivalent Eu too weakly, by about 0.6 eV for each Eu atom beyond its usual error, in our test against measurement.", "r²SCAN can choose the wrong magnetic order in a metal."], "caution": "The crystal's structure or ground state is in some doubt; see the notes after the results.", "values": {"sites": {"Eu": {"isomer_shift_mm_per_s": -4.2, "quadrupole_coupling_mm_per_s": null}}}, "structure": {"cell": {"a": 7.896, "b": 5.232, "c": 7.1, "beta": 93.29}, "sites": [["Eu", "2a", 0, 0, 0], ["Rh", "2c", 0, 0, 0.5], ["P", "4i", 0.3676, 0, 0.7179], ["O", "4i", 0.2486, 0, 0.5426], ["O", "4i", 0.2938, 0, 0.9113], ["O", "8j", 0.0181, 0.2562, 0.2872]], "relaxed_in": "r²SCAN", "starting_structure": "a calculated one, made by putting other elements into a structure from the Materials Project or the Crystallography Open Database and relaxing it with the learned potential PET-OMat"}, "ground_state": {"method": "r²SCAN", "program": "dft", "energy_above_hull_meV_per_atom": 13, "magnetic_order": "ferrimagnetic", "kind_of_order_is_decided_in_this_method": false}, "notes_on_the_results": {"notes": ["At Eu the calculation gives a quadrupole coupling eQVzz of −28.02 mm/s, from Vzz = −22.3 and η = 0.16 to 0.59, with Vzz in 10²¹ V/m².", "No quadrupole coupling is given as a value, since the f shell isn't half full, and this calculation can't be relied on for which of its orbitals are filled.", "No hyperfine field is given, since in our tests at Eu and Gd its contact part was 3 to 8 times the whole measured field.", "The remaining notes are on the crystal's structure and ground state.", "Another structure of this formula, one built by analogy with a form of SrTiP₂O₈, in space group C2/c, lies 9 meV per atom below the crystal.", "Its Eu has a moment of about 6 μB, which marks it as trivalent, or nearly so. The real trivalent ion has no moment in its ground state, since its orbital moment, which is left out here, cancels its spin. r²SCAN also puts its one empty majority-spin 4f level at or just above the Fermi level, which closes any real gap or makes it far too narrow.", "The magnetic order is undecided, since the lowest states are too close to rank with confidence.", "The ground state's Fermi level lies about 0.3 eV below a gap of about 1.7 eV, with 2 holes between them for every 24 atoms. r²SCAN puts europium's filled 4f states too high, which often closes a gap, and then makes its magnetic order unreliable. In that functional the crystal's electrons nearly fill whole bands, so the real one may well be a semiconductor."]}, "run_times": {"this_property": ["r²SCAN single point with electric field gradients, 2 runs (24 atoms, spin-polarised): 3.5 min (363 k-points) and 9.8 min (672 k-points) on 16 vCPUs (Intel Xeon)."]}}